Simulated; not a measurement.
{"formula": "CaLa5Ir4", "space_group": "C2/m", "property": "electric field gradients and quadrupole couplings", "method": {"name": "r²SCAN", "program": "dft", "known_error": "These runs use's own PAW data, which differ from the ground state's."}, "notes": ["The gradients are for atoms at rest. Vzz is the tensor's principal value of largest size. A coupling is the size of eQVzz/h, for the isotope's tabulated quadrupole moment Q (Stone, IAEA, INDC(NDS)-0833, 2021). A site's number counts its element's sites in the structure's order.", "Spin–orbit coupling is left out, which can move the gradients at and beside Ir. In our tests it moved some heavy elements' by next to nothing, and Bi's in Bi₂Se₃ by over half."], "caution": "Some of these results are doubtful; see the notes after them.", "structure": {"cell": {"a": 14.818, "b": 5.084, "c": 7.133, "beta": 95.66}, "sites": [["Ca", "2a", 0, 0, 0], ["La", "2c", 0, 0, 0.5], ["La", "4i", 0.3321, 0, 0.467], ["La", "4i", 0.3408, 0, 0.9711], ["Ir", "4i", 0.1709, 0, 0.7537], ["Ir", "4i", 0.4871, 0, 0.7314]], "relaxed_in": "r²SCAN", "starting_structure": "a calculated one from the Alexandria database"}, "values": {"sites": {"Ca": {"Vzz_1e21_V_per_m2": 3.31, "asymmetry": 0.14, "isotope": "43Ca", "quadrupole_coupling_size_MHz": 3.26, "highest_NQR_line_MHz": 0.698}, "La1": {"Vzz_1e21_V_per_m2": 7.87, "asymmetry": 0.13, "isotope": "139La", "quadrupole_coupling_size_MHz": 39.2, "highest_NQR_line_MHz": 8.38}, "La2": {"Vzz_1e21_V_per_m2": -6.17, "asymmetry": 0.01, "isotope": "139La", "quadrupole_coupling_size_MHz": 30.7, "highest_NQR_line_MHz": 6.58}, "La3": {"Vzz_1e21_V_per_m2": 3.61, "asymmetry": 0.89, "isotope": "139La", "quadrupole_coupling_size_MHz": 18.0, "highest_NQR_line_MHz": 3.53}, "Ir1": {"Vzz_1e21_V_per_m2": -21.4, "asymmetry": 0.96, "Vzz_axis": "at 83° to its shortest bond (to La)", "isotope": "191Ir", "quadrupole_coupling_size_MHz": 422, "highest_NQR_line_MHz": 241}, "Ir2": {"Vzz_1e21_V_per_m2": 12.7, "asymmetry": 0.85, "Vzz_axis": "at 30° to its shortest bond (to La)", "isotope": "191Ir", "quadrupole_coupling_size_MHz": 251, "highest_NQR_line_MHz": 140}}}, "ground_state": {"method": "r²SCAN", "program": "dft", "energy_above_hull_meV_per_atom": 36, "magnetic_order": "none"}, "notes_on_the_results": {"notes": ["By Löwdin's projections in the DFT code, Ir1's d orbitals hold 8.14 electrons, and dxy + dx²−y² − (dxz + dyz)/2 − dz² is −0.06, with z along the axis of Vzz; Ir2's d orbitals hold 8.14 electrons, and dxy + dx²−y² − (dxz + dyz)/2 − dz² is +0.05, with z along the axis of Vzz. These counts move charge from anions to cations, so they compare only between sites with like neighbours, and to about 0.03 electron. A positive imbalance makes Vzz more positive, but uneven p orbitals, which aren't counted, often outweigh it.", "The gradient at Ir1 and Ir2 is less sure than the known error says.", "At Ca, La1, La2 and La3, a coarser mesh of k-points may change the gradient by up to a quarter, or by 0.04 × 10²¹ V/m² where it is small.", "Where the asymmetry is near 1, Vzz's sign and axis say little."]}, "run_times": {"this_property": ["r²SCAN single point with electric field gradients (10 atoms, 1,728 k-points): 2.2 min on 16 vCPUs (Intel Xeon).", "r²SCAN single point with electric field gradients on a coarser k-mesh as a check (10 atoms, 756 k-points): 2.7 min on 4 vCPUs (Intel Xeon).", "r²SCAN single point (10 atoms, 360 k-points): 25 s on 16 vCPUs (Intel Xeon).", "Together these used 53 vCPU-minutes."]}}